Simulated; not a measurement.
{"material": "Pm-3m PrMg(110) on P2₁3 RhSi(110)", "family": "joints between two conductors", "design": {"substrate": "RhSi", "film": "PrMg", "fit": 1}, "method": "One abrupt interface between two stoichiometric slabs in vacuum, at 0 K, with the film strained to the substrate. Indices are on the axes of each space group's standard setting. Each crystal was relaxed beforehand in r²SCAN+rVV10 in VASP. The learned potential PET-MAD ranked its faces and endings, and with D3 chose the arrangement, and but for magnetic metals and some other magnets set the film's thinning and inner displacements and each slab's far face, which DFT holds as they are. r²SCAN+rVV10 in our DFT code (PAW, 480 eV, dipole correction) relaxed up to 6 Å on each side of the interface, and the same atoms of each slab alone, for up to three pairs of endings. The values are those of the pair with the highest work of separation less the cost of its two cuts, which is the potential's less what the bare slabs gain in DFT.", "check_against_measurements": {"summary": "The works were compared with published values for 30 pairs. The 6 pairs of solid elements, whose values rest on estimated surface energies, were 0.27 J/m² off (root mean square), but the 24 of a metal on a carbide, nitride or boride, mostly measured as liquid drops and then raised by 28% (the median by which the solid metals' calculated surface energies exceed their liquids' measured surface tensions), were 1.3 J/m² too high on average, and their differences hardly beat predicting none (1.15 against 1.26 J/m²). The work functions of 41 faces, nearly all of elements, were 0.31 eV off, and 0.11 eV too low on average. Works between other compounds, and the distance, are unchecked. About a fifth of the library was added after this comparison: most of its magnets, ordered alloys and semimetals, every crystal of over 24 atoms, and those with Pr, Nd or a noble gas.", "properties": {"work of separation": {"bar": "missed, with an error in a change of 1.18 J/m², against a bar of 0.45 and 1.44 for predicting no change", "least_change_taken_as_resolved": "1.45 J/m²"}, "contact potential": {"bar": "missed, with an error in a change of 0.41 eV, against a bar of 0.30 and 0.82 for predicting no change", "least_change_taken_as_resolved": "0.45 eV"}}}, "warnings": ["The 4f electrons of Pr are held in the core, as for a trivalent atom, by pslibrary's PAW files with an added f projector that was set by agreement with VASP.", "Nothing tests how far the two crystals would react in time, or whether this interface could be grown. Other faces, endings or oxygen contents can give very different values."], "caution": "Some of these results are doubtful; see the notes after them.", "substrate": {"formula": "RhSi", "space_group": "P2_13", "lattice_lengths_A": [4.678, 4.678, 4.678], "face": "(110)", "cells_in_the_ending": 1, "outer_planes_before_relaxing": "Si, RhSi at 0.6 Å, Rh at 1.2 Å, Rh at 1.6 Å", "on_the_relaxed_bare_face": "each element's outermost atom lies at a depth of 0.0 Å for Si and 0.5 Å for Rh", "bare_work_function_eV": 5.13}, "film": {"formula": "PrMg", "space_group": "Pm-3m", "lattice_lengths_A": [3.909, 3.909, 3.909], "face": "(110)", "cells_in_the_ending": 1, "outer_planes_before_relaxing": "PrMg, PrMg at 2.8 Å", "on_the_relaxed_bare_face": "each element's outermost atom lies at a depth of 0.0 Å for Pr and 0.2 Å for Mg", "note": "The lattice lengths are the unstrained crystal's, and the bare levels the strained film's.", "bare_work_function_eV": 3.35}, "fit": "3 cells of PrMg(110) on 2 of RhSi(110), with [1-11] along [1-10], in 61.9 Å² and 94 atoms; the film is strained by −2.3% and −2.3% in the plane and +1.5% along its normal", "values": {"work_of_separation_J_per_m2": 2.8, "shortest_distance_across_A": 2.7, "contact_potential_eV": -1.78}, "standard_errors": {}, "definitions": {"work_of_separation_J_per_m2": "The energy to part the interface into two relaxed slabs, with the film still strained.", "shortest_distance_across_A": "The shortest distance between an atom of the substrate and one of the film.", "contact_potential_eV": "The film's work function less the substrate's, on the bare faces that join."}, "search": ["the learned potential PET-MAD, with D3's dispersion, relaxed 32 placings, and has a work of separation of 2.99 J/m² for this one", "RhSi ends, before relaxing and in one cell of its face, in Si, RhSi at 0.6 Å, Rh at 1.2 Å, Rh at 1.6 Å", "PrMg ends, before relaxing and in one cell of its face, in PrMg, PrMg at 2.8 Å", "the potential has no spin, and was given La in place of Pr"], "other_endings": [], "bonding": "shortest distance across 2.70 Å (Mg–Si, the film's atom first); contacts within 1.17 times their covalent radii and 0.7 Å of both atoms' shortest: Mg–Si 6.5 per nm² at 2.70–2.87 Å, Mg–Rh 3.2 per nm² at 2.73–2.87 Å, Pr–Rh 9.7 per nm² at 2.84–3.47 Å, Pr–Si 16.2 per nm² at 2.93–3.61 Å", "structure": {"cell_A": [[0.0, 6.615, 0.0], [-9.355, 0.0, 0.0], [0.0, 0.0, 40.32]], "symbols": "Si Rh Si Rh Rh Rh Si Si Si Rh Si Rh Rh Rh Si Si Si Rh Si Rh Rh Rh Si Si Si Rh Si Rh Rh Rh Si Si Si Rh Si Rh Rh Rh Si Si Si Rh Si Rh Rh Rh Si Si Si Rh Si Rh Rh Rh Si Si Si Rh Si Rh Rh Rh Si Si Pr Mg Pr Mg Pr Mg Pr Mg Pr Mg Pr Mg Pr Mg Pr Mg Pr Mg Pr Mg Pr Mg Pr Mg Pr Mg Pr Mg Pr Mg", "substrate_atoms": 64, "positions_from_the_learned_potential_A": [[-1.87, 6.53, 7.27], [-4.19, 5.92, 7.8], [-2.87, 3.9, 7.88], [-0.57, 3.37, 8.48], [-2.83, 1.65, 8.67], [-1.91, 5.67, 9.49], [-0.44, 1.1, 9.2], [-4.28, 4.98, 10.01], [-1.93, 3.29, 10.42], [-4.21, 2.64, 11.04], [-2.79, 0.62, 11.04], [-0.46, 6.61, 11.69], [-2.8, 4.95, 12.07], [-1.89, 2.29, 12.67], [-0.43, 4.35, 12.67], [-4.25, 1.65, 13.28], [-1.91, 0.0, 13.72], [-4.22, 5.97, 14.33], [-2.77, 3.92, 14.33], [-0.46, 3.31, 14.98], [-2.82, 1.66, 15.31], [-1.87, 5.63, 15.92], [-0.44, 1.02, 15.95], [-4.31, 4.98, 16.52], [-1.9, 3.21, 16.99], [-4.25, 2.58, 17.57], [-2.8, 0.56, 17.74], [-0.54, 6.55, 18.27], [-2.92, 4.86, 18.4], [-1.86, 2.31, 19.31], [-0.57, 4.33, 19.04], [-4.21, 1.72, 19.81], [-6.55, 6.53, 7.27], [-8.87, 5.92, 7.8], [-7.54, 3.9, 7.88], [-5.25, 3.37, 8.48], [-7.51, 1.65, 8.67], [-6.59, 5.67, 9.49], [-5.12, 1.1, 9.2], [-8.96, 4.98, 10.01], [-6.61, 3.29, 10.42], [-8.89, 2.64, 11.04], [-7.47, 0.62, 11.04], [-5.14, 6.61, 11.69], [-7.48, 4.95, 12.07], [-6.56, 2.29, 12.67], [-5.11, 4.35, 12.67], [-8.92, 1.65, 13.28], [-6.59, 0.0, 13.72], [-8.9, 5.97, 14.33], [-7.45, 3.92, 14.33], [-5.16, 3.32, 14.95], [-7.48, 1.67, 15.32], [-6.56, 5.64, 15.97], [-5.14, 1.05, 15.95], [-8.93, 4.97, 16.57], [-6.6, 3.31, 17.04], [-8.89, 2.55, 17.6], [-7.44, 0.55, 17.8], [-5.16, 6.61, 18.34], [-7.57, 4.91, 18.57], [-6.53, 2.36, 19.32], [-5.17, 4.4, 19.31], [-8.95, 1.41, 19.8], [-6.07, 1.17, 33.05], [-6.07, 4.48, 32.85], [-4.52, 3.37, 30.14], [-7.64, 2.26, 30.29], [-6.09, 1.15, 27.35], [-6.09, 4.46, 27.35], [-4.26, 4.04, 24.71], [-7.2, 2.29, 24.29], [-6.33, 0.04, 21.28], [-5.41, 3.35, 21.82], [-9.19, 3.37, 33.05], [-9.19, 0.07, 32.85], [-7.64, 5.57, 30.14], [-1.4, 4.47, 30.29], [-9.2, 3.36, 27.35], [-9.2, 0.05, 27.35], [-7.2, 5.61, 24.59], [-1.15, 5.05, 24.29], [-8.65, 3.69, 21.57], [-9.28, 0.52, 22.33], [-2.96, 5.58, 33.05], [-2.96, 2.27, 32.85], [-1.4, 1.16, 30.14], [-4.52, 0.06, 30.29], [-2.97, 5.56, 27.35], [-2.97, 2.26, 27.35], [-1.13, 1.74, 24.87], [-4.22, 0.71, 24.18], [-2.7, 5.93, 21.01], [-2.52, 2.53, 21.96]], "relaxed_positions_A": [[-1.87, 6.53, 7.27], [-4.19, 5.92, 7.8], [-2.87, 3.9, 7.88], [-0.57, 3.37, 8.48], [-2.83, 1.65, 8.67], [-1.91, 5.67, 9.49], [-0.44, 1.1, 9.2], [-4.28, 4.98, 10.01], [-1.93, 3.29, 10.42], [-4.21, 2.64, 11.04], [-2.79, 0.62, 11.04], [-0.46, 6.61, 11.69], [-2.8, 4.95, 12.07], [-1.89, 2.29, 12.67], [-0.43, 4.35, 12.67], [-4.25, 1.65, 13.28], [-1.91, 0.0, 13.72], [-4.22, 5.97, 14.33], [-2.77, 3.92, 14.33], [-0.45, 3.3, 14.96], [-2.8, 1.65, 15.34], [-1.85, 5.62, 15.93], [-0.43, 1.04, 15.97], [-4.29, 4.97, 16.52], [-1.88, 3.24, 17.0], [-4.24, 2.62, 17.59], [-2.76, 0.6, 17.73], [-0.51, 6.59, 18.28], [-2.9, 4.88, 18.4], [-1.84, 2.31, 19.33], [-0.56, 4.38, 19.12], [-4.18, 1.72, 19.82], [-6.55, 6.53, 7.27], [-8.87, 5.92, 7.8], [-7.54, 3.9, 7.88], [-5.25, 3.37, 8.48], [-7.51, 1.65, 8.67], [-6.59, 5.67, 9.49], [-5.12, 1.1, 9.2], [-8.96, 4.98, 10.01], [-6.61, 3.29, 10.42], [-8.89, 2.64, 11.04], [-7.47, 0.62, 11.04], [-5.14, 6.61, 11.69], [-7.48, 4.95, 12.07], [-6.56, 2.29, 12.67], [-5.11, 4.35, 12.67], [-8.92, 1.65, 13.28], [-6.59, 0.0, 13.72], [-8.9, 5.97, 14.33], [-7.45, 3.92, 14.33], [-5.15, 3.31, 14.94], [-7.47, 1.65, 15.35], [-6.55, 5.62, 16.0], [-5.13, 1.05, 15.97], [-8.93, 4.96, 16.59], [-6.61, 3.32, 17.05], [-8.9, 2.61, 17.61], [-7.42, 0.58, 17.77], [-5.12, 6.63, 18.34], [-7.57, 4.94, 18.62], [-6.51, 2.39, 19.33], [-5.13, 4.4, 19.27], [-8.89, 1.47, 19.79], [-5.69, 1.68, 33.15], [-5.69, 4.99, 32.95], [-4.13, 3.88, 30.24], [-7.25, 2.77, 30.38], [-5.7, 1.66, 27.44], [-5.7, 4.97, 27.44], [-4.17, 3.95, 24.74], [-7.18, 2.43, 24.39], [-6.33, 0.0, 21.16], [-5.41, 3.32, 21.82], [-8.81, 3.88, 33.15], [-8.8, 0.58, 32.95], [-7.25, 6.08, 30.24], [-1.02, 4.97, 30.38], [-8.82, 3.87, 27.44], [-8.82, 0.56, 27.44], [-7.28, 5.81, 24.7], [-1.14, 5.07, 24.31], [-8.66, 3.72, 21.68], [-9.25, 0.55, 22.3], [-2.57, 6.09, 33.15], [-2.57, 2.78, 32.95], [-1.01, 1.67, 30.24], [-4.13, 0.56, 30.38], [-2.58, 6.07, 27.44], [-2.58, 2.76, 27.44], [-1.08, 1.76, 24.85], [-4.2, 0.65, 24.2], [-2.67, 5.94, 21.03], [-2.48, 2.56, 21.97]], "largest_force_eV_per_A": 0.048}, "notes_on_the_results": {"warnings": ["The joined cell has rearranged, moving an atom of Pr in PrMg by 1.9 Å, and another search could end elsewhere."]}, "run_times": ["structure search with the learned potential PET-MAD and D3 (94 atoms): 134 s on 16 vCPUs (AMD EPYC).", "r²SCAN+rVV10 relaxation of a slab in our DFT code, 3 runs (30 to 94 atoms): 79 to 583 s each on 16 vCPUs (Intel Xeon).", "r²SCAN+rVV10 single point of a slab in our DFT code, 3 runs (30 to 94 atoms): 29 to 403 s each on 16 vCPUs (Intel Xeon)."]}